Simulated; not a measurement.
{"fragment": "Ru(Me-amd)2(CO)2", "formula": "RuC10H18N4O2", "covered_by": "Me-amd*, 2 in the cell, or 1.3 a nm²", "abbreviations": {"Me-amd": "N,N'-dimethylacetamidinate, C4H9N2"}, "face": "Ru(0001)", "about": "Part of a network of reactions for the thermal atomic layer deposition of Ru on itself. The slab was cut from the crystal at rev-vdW-DF2's lattice (a = 2.711, c = 4.276 Å), and is 6.4 Å thick, with its lowest 50% of atoms held. In rev-vdW-DF2's tests of this slab with Cl, CO and an adatom, a finer k-mesh than the energies' moved an energy of adsorption by up to 0.01 eV (0.5%), a wider cell (where the site was the same) by 0.01 eV (0.6%), and more held layers by 0.07 eV (3.3%), where the percentages are of those energies' mean size.", "method": "Plane-wave PAW DFT in our DFT code. rev-vdW-DF2 made the structures and vibrations, from starts that learned potentials proposed, and r²SCAN+rVV10, optB88-vdW and RPBE are single points on those structures. optB88-vdW is close kin to rev-vdW-DF2, so their agreement shows little. RPBE has no dispersion, so it binds large fragments too weakly, to the slab and to each other. A star marks what is adsorbed. Energies are electronic, with no zero-point energy unless they say so. PET-MAD ran with D3 dispersion. The slab is Ru100, with its lowest 50 atoms held, in a cell of 1.59 nm² by 25 Å, with a dipole correction. Its k-mesh is 2×2 shifted for structures and 3×3 shifted for energies, which are extrapolated from a Gaussian smearing of 0.2 eV. Each energy had a search for lower electronic states. rev-vdW-DF2's also tested for a magnet, and the other methods have spin only where it found one. In a bond or a structure the slab's atoms are marked (s) and the layer's (l), and z is from the slab's highest atom under the layer alone. Atoms count as bonded within 1.22 times the sum of their covalent radii plus 0.1 Å, and hollows of different stacking aren't told apart. Wavenumbers are with the slab held still, so by the reduced mass the stretch of a bond to one of its atoms is too low, by up to about half where that atom is much the lighter. The layer is held still too, so the stretch of a heavy atom's bond to one of its light atoms can be several times too low. The layer's copies are spectators, and whatever the equation names is added to them. Every structure has that same count, which stay whole on the slab but are arranged anew, and its energy is taken against the layer alone, as its own search arranged it, which needn't be the lowest way. What is added can squeeze the spectators into the rest of a small cell, which can cost more than on a wide face at this coverage. Only a metal atom that is added, bare or in a complex, may bond to spectators, and not if one of its ligands is their like. Any other bond to one counts as another species, and so as another step. Whether such a layer would form, or last at a process's temperature, isn't tested here.", "the_layer_alone_in_rev-vdW-DF2": {"copies_by_their_bonds": {"N to 1 Ru; N to 2 Ru": 2}}, "known_errors": ["Against 9 binding energies of H, O and small molecules on Ru, Rh and Ir, derived from measurements, the mean absolute error was 0.33 eV (29% of the mean size) in rev-vdW-DF2, 0.49 (43%) in r²SCAN+rVV10, 0.33 (29%) in optB88-vdW and 0.29 (25%) in RPBE. In rev-vdW-DF2, all of them were too strong. RPBE's error is mostly that of NH₃ and two alkanes, which it binds too weakly or not at all. In rev-vdW-DF2, 7 differences between them of over 0.2 eV (0.61 on average) were 25% off, and 100% had the right sign. So rev-vdW-DF2 missed our pass mark (0.2 eV and 25%, with differences under 50% off and 85% right in sign). Trends between faces are barely tested. No measured case had a halogen, a precursor or a large ligand, or was on Mo or a compound.", "In all 26 whole reactions that were checked against tabulated enthalpies (of metal halides, carbonyls and RuO₄), all four methods put the way from the gaseous precursor to the film too far uphill, by a mean 1.6 to 1.9 eV a molecule (47% to 57% of the mean size). Their spread doesn't show this error, and how it's shared among the steps is unknown.", "That check is of clean faces. Among spectators only two values were checked, water's binding among O on Ru and CO's barrier to burning among O on Rh (with 0.44 of a layer, against the measured 0.5), and the mean absolute error was 0.18 eV (20% of the mean size) in rev-vdW-DF2, 0.33 (37%) in r²SCAN+rVV10, 0.18 (21%) in optB88-vdW and 0.27 (30%) in RPBE. These are too few for a pass.", "A lower arrangement may exist. A fragment that is no step's reactant has seldom had such a start.", "Of 161 random states and tops on covered faces, a search twice as long from another seed found one lower by over 0.1 eV for 29 (18%), by 1.12 eV at most, and only a higher one for 25. It found one for 1 of the 2 that had none.", "In 14 random cases with no spin in the narrower cells, VASP's r²SCAN+rVV10 gave the saddles' heights over their two ends within 0.008 eV of this program's on average (1.0% of their mean size), and 0.04 eV at worst."], "search": "The learned potential PET-MAD relaxed 56 starts, and then 32 changes to the lowest. The starts brought the free molecule down onto the layer or into a hole in it, or took its poses from the clean face, so a lower form may lie behind a barrier. One more had DFT's state on the clean face, held while the spectators settled. Another learned potential relaxed the lowest again. DFT relaxed 5 of the proposed structures.", "reaction": "Ru(Me-amd)2(CO)2(g) → Ru(Me-amd)2(CO)2*", "its_energy_eV": {"covered": {"rev-vdW-DF2": -4.25, "r²SCAN+rVV10": -4.97, "optB88-vdW": -4.39, "RPBE": -0.05, "range": "4.92 eV, 144% of their mean size (0.72 eV without RPBE)", "signs": "agree"}, "clean": {"rev-vdW-DF2": -4.72, "r²SCAN+rVV10": -5.53, "optB88-vdW": -4.61, "RPBE": -0.78}}, "rise_from_the_clean_face_eV": {"rev-vdW-DF2": 0.47, "r²SCAN+rVV10": 0.55, "optB88-vdW": 0.22, "RPBE": 0.74, "range": "0.52 eV, 105% of their mean size (0.33 eV without RPBE)", "signs": "agree"}, "entrance": "PET-MAD pressed the molecule through the layer onto the slab and lifted it off in several ways, and DFT relaxed only the highest point of the lowest one or two, with the height of its centre held and springs that keep its bonds from stretching far, which can raise it. A point whose layer then moved by over 0.8 Å is passed over, so the easiest way in may be lower. It lay 4.5 Å from the slab, and at -0.22 eV against the free molecule in rev-vdW-DF2. So no clear barrier over the gas was seen, but the potential may hide one further in. The layer moved by up to 0.6 Å in that relaxation, so a point further in may lie higher.", "in_rev-vdW-DF2": {"bonded": "Ru to 2 Ru; N to 1 Ru (×3); N to 2 Ru; C to 1 Ru", "bonded_on_the_clean_face": "Ru to 2 Ru; N to 1 Ru (×3); H to 1 Ru; N to 2 Ru; C to 1 Ru", "bonds_to_the_slab_Å": {"Ru1–Ru(s)": [2.75, 2.81], "N6–Ru(s)": [2.13], "N12–Ru(s)": [2.18], "N21–Ru(s)": [2.19, 2.26], "N27–Ru(s)": [2.13], "C34–Ru(s)": [1.99]}, "own_bonds_Å": {"C2–N6": 1.47, "N6–C7": 1.32, "C7–C8": 1.51, "Ru1–N12": 2.21, "C7–N12": 1.4, "N12–C13": 1.48, "C17–N21": 1.47, "Ru1–C22": 2.16, "N21–C22": 1.42, "C22–C23": 1.51, "Ru1–N27": 2.16, "C22–N27": 1.39, "N27–C28": 1.47, "Ru1–C32": 1.85, "C32–O33": 1.17, "Ru1–C34": 2.04, "C34–O35": 1.21}, "bader_charge_e": -1.12, "bader_charges_e": {"Ru1": 0.71, "C2": 0.31, "N6": -1.09, "C7": 0.93, "C8": 0.01, "N12": -1.01, "C13": 0.3, "C17": 0.31, "N21": -0.99, "C22": 0.67, "C23": 0.03, "N27": -1.01, "C28": 0.31, "C32": 0.81, "O33": -1.16, "C34": 0.64, "O35": -1.14}, "work_function_eV": {"the_layer_alone": 3.5, "with_it": 3.39}, "wavenumbers_cm-1": "53 60 74 86 94 104 113 124 134 152 157 169 187 194 208 210 222 226 235 242 256 262 281 295 301 316 329 366 389 396 403 412 420 439 446 457 488 503 514 529 533 546 556 585 601 757 780 921 937 989 1002 1004 1009 1048 1064 1078 1081 1081 1086 1090 1094 1115 1121 1231 1255 1313 1330 1346 1350 1361 1379 1384 1389 1398 1403 1410 1412 1415 1418 1434 1442 1449 1450 1471 1499 1594 1878 2706 2864 2888 2888 2910 2922 2934 2934 2947 2949 2968 2971 2990 2993 3023 3036 3070 3084", "to_the_nearest_spectators_Å": ["H5–H(l) 2.24", "H20–H(l) 2.32"], "structure_Å": "Ru1 0.00 0.00 2.39; C2 -3.81 2.52 2.89; H3 -4.63 2.14 2.27; H4 -3.80 1.95 3.83; H5 -4.03 3.57 3.11; N6 -2.55 2.38 2.14; C7 -1.42 2.46 2.82; C8 -1.37 2.94 4.25; H9 -0.72 2.32 4.87; H10 -0.96 3.97 4.26; H11 -2.36 2.98 4.71; N12 -0.19 2.19 2.18; C13 0.96 2.88 2.81; H14 1.88 2.55 2.29; H15 1.08 2.63 3.87; H16 0.87 3.97 2.68; C17 -3.40 -0.72 2.54; H18 -4.05 -0.06 1.91; H19 -3.04 -0.07 3.35; H20 -4.06 -1.51 2.94; N21 -2.27 -1.29 1.79; C22 -1.26 -1.74 2.68; C23 -1.68 -2.36 3.99; H24 -2.14 -3.35 3.76; H25 -0.83 -2.52 4.66; H26 -2.41 -1.76 4.53; N27 -0.08 -2.14 2.08; C28 0.87 -2.95 2.86; H29 1.01 -2.56 3.88; H30 1.84 -2.93 2.35; H31 0.53 -4.00 2.89; C32 0.37 0.06 4.21; O33 0.65 0.08 5.35; C34 1.97 -0.10 1.88; O35 3.02 -0.19 2.49; Ru(s) -1.48 -0.14 0.01; Ru(s) 1.34 -0.06 0.00; Ru(s) -2.77 2.30 0.02; Ru(s) -0.09 2.29 0.01; Ru(s) -2.77 -2.41 -0.02; Ru(s) -0.04 -2.43 -0.03; H(l) -4.04 5.65 2.27; H(l) -5.32 -3.32 2.25"}, "run_times": ["a search for a fragment's layers with the learned potential PET-MAD (220 atoms): 5,787 s on 16 vCPUs (AMD EPYC).", "anneals by molecular dynamics, and relaxations with a learned potential, and not DFT (130 atoms): 128 s on one shared H100.", "relaxations with a learned potential, and not DFT, 2 runs (130 to 165 atoms): 2 s each on one shared H100.", "rev-vdW-DF2 relaxation of a slab in our DFT code, 10 runs (130 to 165 atoms): 202 to 2,615 s each on 16 vCPUs (AMD EPYC, Intel Xeon).", "rev-vdW-DF2 single point on a slab in our DFT code, with a search for lower electronic states, 4 runs (130 to 165 atoms): 96 to 1,232 s each on 16 vCPUs (AMD EPYC, Intel Xeon).", "a search for a fragment's poses with the learned potential PET-MAD (135 atoms): 962 s on 16 vCPUs (AMD EPYC).", "a search for a fragment's poses among spectators with the learned potential PET-MAD (165 atoms): 3,494 s on 16 vCPUs (Intel Xeon).", "a search for spectators' places around a held fragment with the learned potential PET-MAD (165 atoms): 290 s on 16 vCPUs (Intel Xeon).", "r²SCAN+rVV10 single point on a slab in our DFT code, with a search for lower electronic states, 4 runs (130 to 165 atoms): 322 to 726 s each on 16 vCPUs (AMD EPYC, Intel Xeon).", "optB88-vdW single point on a slab in our DFT code, with a search for lower electronic states, 4 runs (130 to 165 atoms): 90 to 788 s each on 16 vCPUs (AMD EPYC, Intel Xeon).", "RPBE single point on a slab in our DFT code, with a search for lower electronic states, 4 runs (130 to 165 atoms): 82 to 213 s each on 16 vCPUs (AMD EPYC).", "rev-vdW-DF2 force constants of an adsorbate by finite differences in our DFT code, 6 runs (165 atoms): 1,148 to 3,319 s each on 16 vCPUs (AMD EPYC, Intel Xeon).", "rev-vdW-DF2 relaxation with a molecule's height held in our DFT code, with the learned potential PET-MAD choosing the steps, 2 runs (165 atoms): 971 to 1,324 s each on 16 vCPUs (AMD EPYC).", "a run of our DFT code that needed more memory, 2 runs (130 to 165 atoms): 239 to 246 s each on 16 vCPUs (AMD EPYC).", "rev-vdW-DF2 single point on a slab in our DFT code, with a search for lower electronic states, 2 runs (130 to 165 atoms): 532 to 1,178 s each on 32 vCPUs (AMD EPYC, Intel Xeon)."]}